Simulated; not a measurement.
{"formula": "Sb2TeSe5", "space_group": "Cmcm", "property": "band gap", "method": {"name": "HSE06, without phonons or spin–orbit coupling, but for the values that name the coupling", "program": "dft", "known_error": "In our tests HSE06 closed several narrow gaps, of up to 0.3 eV, and an optical one of 0.75 eV. A zero can also be false where the real crystal has a lower symmetry."}, "notes": ["The calculation keeps the crystal's symmetry, so it could miss a gap that needs orbitals or charges to order, or atoms to pair."], "structure": {"cell": {"a": 5.685, "b": 13.475, "c": 13.246}, "sites": [["Sb", "8f", 0, 0.1732, 0.0562], ["Te", "4c", 0, 0.8169, 0.25], ["Se", "4c", 0, 0.2824, 0.25], ["Se", "8f", 0, 0.0515, 0.6132], ["Se", "8f", 0, 0.3344, 0.5568]], "relaxed_in": "r²SCAN+rVV10", "starting_structure": "a calculated one from the Alexandria database"}, "values": {"band_gap_eV": 0.0, "band_gap_with_spin_orbit_eV": 0.0}, "ground_state": {"method": "r²SCAN+rVV10", "program": "dft", "energy_above_hull_meV_per_atom": 125, "band_gap_eV": 0.0, "band_gap_with_spin_orbit_eV": 0.0, "magnetic_order": "none"}, "notes_on_the_results": {"notes": ["The valence and conduction bands overlap, by at least 0.22 eV.", "When HSE06 is made self-consistent with spin–orbit coupling, any gap is still under 0.05 eV."]}, "run_times": {"this_property": ["HSE06 single point with band energies (16 atoms, 30 k-points, bands at 5 k-points): 23 s on 32 vCPUs (AMD EPYC).", "HSE06+SOC single point with band energies (16 atoms, 30 k-points, bands at 3 k-points): 12 min on 8 vCPUs (AMD EPYC).", "Together these used 1.7 vCPU-hours."]}}